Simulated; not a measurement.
{"formula": "GeV4S8", "space_group": "I-4m2", "property": "refractive index and optical absorption", "method": {"name": "r²SCAN by independent particles, moved to HSE06's gap, without excitons, local fields, phonons or spin–orbit coupling", "program": "dft", "known_error": "We have no test on magnets, and in our tests on 54 other crystals with direct gaps over 1.2 eV, it missed the refractive index measured below the gap by 3% on average."}, "notes": ["HSE06 can open a false gap in a magnetic chalcogenide, pnictide or intermetallic compound of V, Cr, Fe, Co or Ni that is really a metal, or make a real gap far too wide: in one of our tests three times the measured one.", "The onsets share the error of HSE06's gap. In our tests on 44 magnetic insulators of 3d metals, HSE06 missed the measured gap, mostly an edge of absorption, by 0.7 eV on average, and was usually too wide.", "The remaining notes are on the crystal's structure and ground state.", "r²SCAN can choose the wrong magnetic order, or give one to a crystal that really has none."], "caution": "Some of these results are doubtful; see the notes after them.", "values": {"refractive_index_at_long_wavelengths": 3.39, "electronic_permittivity": 11.5, "refractive_index_at_589_nm": 3.27, "refractive_index_at_589_nm_by_polarisation": {"across c": 3.3, "along c": 3.21}, "abbe_number": null, "onset_of_direct_absorption_at_1_per_μm_eV": 1.21, "onset_above_band_gap_eV": 0.18, "onset_of_direct_absorption_at_10_per_μm_eV": 1.39, "direct_absorption_at_589_nm_per_μm": 10, "efficiency_of_an_ideal_solar_cell_0.5_μm_thick_by_direct_absorption_percent": 27.7}, "measured": ["Measured on GeV4S8 (cubic lacunar spinel, F-43m): electronic permittivity 12.6 (single crystal, 100 K, infrared reflectivity)."], "structure": {"cell": {"a": 6.895, "c": 9.88}, "sites": [["Ge", "2a", 0, 0, 0], ["V", "8i", 0.2123, 0, 0.3899], ["S", "8i", 0.2524, 0, 0.6258], ["S", "8i", 0.2677, 0, 0.1344]], "relaxed_in": "r²SCAN", "starting_structure": "a calculated one from the Materials Project"}, "ground_state": {"method": "r²SCAN", "program": "dft", "energy_above_hull_meV_per_atom": 4, "magnetic_order": "antiferromagnetic"}, "notes_on_the_results": {"notes": ["Every transition is moved up by 0.83 eV, which makes the least direct gap 1.05 eV, as in HSE06. That is also its band gap, to within 0.02 eV.", "The transition across r²SCAN's least direct gap is forbidden or nearly so: its Kane energy 2|p|²/m is under 0.01 eV. The first transition at that point whose mean Kane energy is 1 eV or more lies 1.80 eV higher.", "The polarisations' onsets lie close together: their spread, from where one reaches 1 per μm to where all do, is 0.05 eV.", "Up to 8 eV, the mean ε₂, smoothed, has peaks of 10 at 1.6 eV, 10 at 2.8 eV, 8.2 at 3.8 eV and 12 at 5.3 eV.", "Light of 589 nm lies above the direct gap, so the index there is the real part of a complex one, which we haven't tested and which can change fast with the wavelength. The mean index rises by 0.8453 from 656 to 486 nm, for an Abbe number of 2.7, which doesn't count, since the crystal absorbs at or near those wavelengths.", "Sunlight (AM1.5G) offers 46.3 mA/cm² above the band gap of 1.04 eV, of which a film 500 nm thick on a mirror, with no reflection at its front, absorbs 40.6. With only the radiative loss of a perfect absorber with that gap, a film's efficiency would be 27.7%. That is as uncertain as the absorption near the edge.", "The shift exceeds the gap that it corrects, so the strength of the absorption near the edge is uncertain. Where that absorption is strong, the index is uncertain too, even at long wavelengths. In a magnet one shift for all transitions is crude, and those within an ion's own shell, which colour many such crystals, are missing.", "The remaining notes are on the crystal's structure and ground state.", "The crystal's structure is within 0.1 Å of space group F-43m.", "The crystal's relaxation began in space group Imm2 with 13 atoms in the primitive cell, and didn't keep that symmetry, though it ended within 0.03 Å of some that it had lacked.", "The starting and relaxed structures are both distorted forms of one more symmetric crystal, but about different axes of it. The given structure, and any values by direction, are those of one domain of that distortion. A mixture of domains, or warmth, could average the distortion out.", "Calculated moments can open a gap as narrow as this crystal's in one that is really a metal, as r²SCAN's do in TaSe₂, though a real gap may also be wider."]}, "run_times": {"this_property": ["HSE06 single point with band energies (26 atoms, 18 k-points, bands at 5 k-points, spin-polarised): 2.3 min on 16 vCPUs (AMD EPYC).", "r²SCAN single point with independent-particle optics, 2 runs (26 atoms, 96 k-points, spin-polarised): 2.8 min (1 k-point for the optics, 71 empty bands) and 42 min (133 empty bands) on 16 vCPUs (AMD EPYC).", "Together these used 12 vCPU-hours."]}}